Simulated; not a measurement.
{"material": "amorphous SiO₂/largely crystalline HfO₂ with an oxide layer of 75% Tm and 25% Po", "family": "dipole layers between amorphous silica and largely crystalline hafnia", "design": {"dopant": "Po", "codopant": "Tm", "share": 75}, "added_cations_1e14_per_cm2": {"Po": 1.81, "Tm": 5.44}, "method": "Learned potentials made this structure. NEP89 quenched the two films, and PET-MAD relaxed them, and then, with every mass set to 25 u, melted the middle of the stack at 5000 K, held it at 3200 K for 4.5 ps, cooled it to 1400 K in 9 ps and then to 100 K, and relaxed it. r²SCAN in our DFT code at 500 eV (PAW, Γ point, dipole correction) then relaxed it for up to 12 steps, towards 0.12 eV/Å. Atoms tagged 0 stayed where the potentials put them, and those tagged 2 moved as one body. The undoped stacks' and crystalline oxides' values were calculated beforehand in our DFT code, with the same PAW files. A threshold shift is the vacuum step of a blank, which is the same stack with a layer of HfO₂, less this stack's. The learned potential is poor for open 4f shells, so it melted Lu in place of Tm, and only the DFT relaxation tells the two apart. There Tm is trivalent, with its 4f electrons held in the core, so their levels are left out of the gap.", "check_against_measurements": "This method missed its check: for six elements, differences between mean shifts were 0.32 V off, where 0.25 was allowed and predicting no change gives 0.44. That supports a large change's direction, and not its size. The other quantities are unchecked. No measured shift was compared for Po. No measured shift was compared for Tm.", "limits": "There is no silicon channel, gate metal or fixed charge, and the layer was put at the interface by hand. The potentials have no explicit long-range electrostatics. PET-MAD's energies favour large dipoles more than r²SCAN's do, so it probably exaggerates differences between layers. The slab's free faces can set its gap. The melt's height is fixed by an assumed volume for each oxide, which the added thickness mostly repeats.", "note": "This is one small glass. Its step scatters from glass to glass by 0.6 to 1.2 V, depending on the layer, so only the mean of many is a prediction. A state's shares are as our DFT code divides it among the atoms, and another division would give other shares.", "caution": "Some of these results are doubtful; see the notes after them.", "zero_of_the_shifts": "The blank only adds HfO₂ to HfO₂, which should shift nothing, yet its vacuum step lies 0.26 ± 0.05 V from that of the stack with no layer, for an unknown cause. So the zero of these shifts is unsure by about that much, and those from the blank were mostly more negative than the measured ones.", "threshold_shift_of_all_cells_V": {"mean": -0.529, "standard_error": 0.073, "cells": 125, "mean_from_the_stack_with_no_layer": -0.262}, "r2SCAN": {"vacuum_step_hafnia_less_silica_eV": -2.728, "slab_gap_eV": 3.448, "highest_filled_state_shares": {"Si": 0.03, "O": 0.96, "Hf": 0.0, "Tm": 0.0, "Po": 0.0}, "lowest_empty_state_shares": {"Si": 0.01, "O": 0.52, "Hf": 0.1, "Tm": 0.01, "Po": 0.37}, "threshold_shift_V": 0.706, "largest_force_left_eV_per_angstrom": 0.075, "dopants": {"Po": {"effective_coordination_number": 4.57, "oxygen_bond_angstrom": 2.128, "share_of_its_oxygens_on_Si": 0.4, "share_of_its_oxygens_on_Hf": 0.5}, "Tm": {"effective_coordination_number": 5.34, "oxygen_bond_angstrom": 2.204, "share_of_its_oxygens_on_Si": 0.54, "share_of_its_oxygens_on_Hf": 0.71}}, "Si_O_Si_bridges": 37, "oxygens_on_one_Si": 22, "O_O_bonds": 0}, "structure_from_the_learned_potentials": {"cell_angstrom": [10.5, 10.5, 29.0], "elements": "Si O Si O Si O Si Si O O O Si O Si O O O Si O O O O Si O Si O O O O Si O O O O O O Si Si Si Si Si O O O O O Si O O O O O O O O O Si O O O Si Si O O O Si O Si O O Si Si O O Hf Hf O O Hf O Hf O O O O Hf Hf O Hf O Hf O O Hf O O O O O Hf O Hf O O O O Hf O O O O Hf O O Hf O O Hf Hf O O Hf O Hf Hf O Hf O O O Hf O O O Hf O O O O O O Hf Hf O O O O O O O Tm O O Po Tm Tm O Tm O O Tm Tm Po O O", "tags": "010100001111110111111101100110010010111010000111100000100001010011010010121221122121122112221112211121211111221211112211122212121221221222121222111111111111111111111", "positions_angstrom": [[3.743, 9.258, 7.172], [3.915, 4.511, 10.331], [0.996, 9.025, 6.331], [3.704, 3.475, 13.375], [5.669, 6.847, 7.338], [3.729, 0.395, 7.386], [1.188, 6.043, 6.011], [9.689, 3.949, 5.78], [6.848, 8.449, 16.167], [1.435, 7.249, 14.899], [1.255, 9.778, 15.496], [8.617, 0.302, 8.917], [1.158, 7.466, 10.098], [0.267, 2.511, 12.714], [6.398, 7.084, 8.764], [7.358, 8.264, 13.332], [2.562, 4.392, 15.587], [7.37, 4.989, 13.991], [0.286, 4.66, 9.837], [8.849, 0.272, 10.492], [1.917, 5.892, 12.289], [10.366, 3.982, 12.316], [3.985, 4.706, 6.133], [6.316, 3.862, 13.449], [2.335, 0.799, 11.004], [5.349, 4.508, 5.207], [6.988, 3.467, 7.041], [5.245, 2.625, 11.298], [2.979, 1.949, 10.095], [10.188, 5.199, 8.446], [9.614, 4.097, 7.407], [3.242, 1.754, 15.491], [8.946, 6.193, 8.73], [3.477, 3.138, 6.371], [1.099, 1.537, 11.742], [4.702, 2.614, 8.453], [2.677, 3.029, 14.718], [7.126, 7.172, 12.147], [4.227, 2.984, 9.987], [4.295, 1.884, 7.068], [5.195, 2.83, 12.909], [2.595, 9.152, 6.023], [4.532, 5.652, 7.383], [8.241, 4.316, 5.075], [0.747, 9.041, 7.942], [1.754, 10.038, 10.202], [0.374, 8.456, 14.914], [8.35, 9.071, 8.581], [9.728, 7.974, 15.962], [8.18, 1.117, 6.036], [0.695, 7.567, 5.664], [9.844, 1.242, 8.046], [0.072, 10.287, 5.843], [0.232, 5.026, 5.194], [9.502, 1.562, 13.224], [2.716, 5.594, 5.608], [6.854, 4.629, 5.889], [5.634, 1.477, 6.256], [7.288, 1.22, 8.447], [5.505, 6.987, 12.26], [9.772, 1.103, 6.394], [7.49, 9.945, 16.518], [5.046, 8.304, 6.836], [3.22, 8.6, 8.565], [7.897, 7.657, 10.786], [7.957, 7.544, 9.117], [6.85, 6.189, 6.399], [1.703, 8.716, 9.244], [0.929, 5.877, 7.622], [10.278, 2.436, 5.596], [4.923, 0.084, 12.787], [7.044, 1.832, 6.951], [3.973, 6.38, 14.277], [3.022, 3.024, 21.913], [5.295, 1.383, 18.493], [1.774, 6.515, 23.499], [5.877, 4.77, 23.923], [1.616, 4.879, 20.117], [2.724, 10.075, 19.784], [0.627, 4.766, 23.925], [1.774, 3.018, 23.499], [4.173, 1.221, 20.254], [8.272, 3.017, 21.913], [6.8, 1.089, 19.871], [9.344, 3.189, 18.424], [9.686, 8.266, 22.395], [7.024, 3.018, 23.499], [1.093, 10.152, 18.399], [2.77, 3.084, 19.818], [0.63, 8.266, 23.919], [4.436, 8.27, 22.395], [5.551, 10.019, 22.109], [3.928, 6.292, 17.972], [2.858, 6.346, 15.921], [4.04, 2.951, 18.272], [0.629, 1.268, 23.922], [8.271, 6.521, 21.912], [9.365, 1.18, 20.149], [10.155, 9.284, 13.699], [5.449, 7.757, 14.445], [3.07, 4.771, 23.871], [7.877, 6.483, 19.765], [0.3, 6.514, 22.109], [1.355, 3.189, 18.302], [4.102, 8.23, 20.094], [1.68, 1.357, 20.037], [7.968, 9.965, 19.858], [8.467, 9.886, 17.869], [0.302, 3.018, 22.109], [3.02, 10.017, 21.911], [3.86, 10.215, 18.086], [9.687, 4.766, 22.396], [9.38, 8.294, 20.171], [1.392, 6.388, 17.939], [10.196, 0.664, 14.929], [10.412, 1.474, 16.618], [8.321, 1.271, 23.871], [1.773, 10.016, 23.496], [0.19, 1.551, 18.545], [4.143, 4.809, 20.25], [1.626, 8.189, 19.871], [9.687, 1.268, 22.395], [5.878, 1.268, 23.924], [7.022, 6.519, 23.498], [7.916, 2.98, 19.776], [3.071, 8.268, 23.869], [2.854, 6.493, 19.739], [3.07, 1.27, 23.864], [6.822, 8.34, 19.706], [8.318, 4.769, 23.868], [4.436, 4.769, 22.396], [9.406, 4.864, 20.328], [8.322, 8.269, 23.871], [8.27, 10.02, 21.914], [0.144, 4.78, 18.735], [5.55, 3.018, 22.11], [3.021, 6.518, 21.912], [5.879, 8.271, 23.922], [6.6, 2.938, 18.21], [0.298, 10.017, 22.109], [9.221, 6.262, 18.207], [4.438, 1.268, 22.393], [7.024, 10.018, 23.5], [5.55, 6.52, 22.108], [6.488, 6.061, 14.905], [6.664, 6.39, 17.997], [6.214, 10.222, 11.95], [5.343, 1.43, 13.643], [8.282, 0.102, 15.275], [4.555, 9.572, 14.043], [5.263, 8.127, 18.074], [8.546, 4.771, 15.038], [6.888, 4.755, 20.056], [0.181, 5.945, 11.429], [3.366, 10.218, 15.869], [8.15, 6.539, 16.279], [1.186, 2.491, 14.135], [5.4, 4.684, 18.493], [3.478, 0.295, 12.062], [7.836, 5.76, 12.601], [3.881, 5.522, 12.157], [8.28, 10.176, 12.388], [0.159, 8.24, 18.37], [4.129, 8.1, 16.144], [6.134, 0.202, 17.032]]}, "structure_after_r2SCAN": {"cell_angstrom": [10.5, 10.5, 29.0], "elements": "Si O Si O Si O Si Si O O O Si O Si O O O Si O O O O Si O Si O O O O Si O O O O O O Si Si Si Si Si O O O O O Si O O O O O O O O O Si O O O Si Si O O O Si O Si O O Si Si O O Hf Hf O O Hf O Hf O O O O Hf Hf O Hf O Hf O O Hf O O O O O Hf O Hf O O O O Hf O O O O Hf O O Hf O O Hf Hf O O Hf O Hf Hf O Hf O O O Hf O O O Hf O O O O O O Hf Hf O O O O O O O Tm O O Po Tm Tm O Tm O O Tm Tm Po O O", "tags": "010100001111110111111101100110010010111010000111100000100001010011010010121221122121122112221112211121211111221211112211122212121221221222121222111111111111111111111", "positions_angstrom": [[3.743, 9.258, 7.172], [3.744, 4.525, 10.14], [0.996, 9.025, 6.331], [3.701, 3.407, 13.284], [5.669, 6.847, 7.338], [3.729, 0.395, 7.386], [1.188, 6.043, 6.011], [9.689, 3.949, 5.78], [6.771, 8.402, 15.905], [1.385, 7.196, 14.61], [1.241, 9.744, 15.176], [8.619, 0.295, 8.863], [1.164, 7.467, 10.109], [0.188, 2.547, 12.576], [6.398, 7.084, 8.764], [7.332, 8.167, 13.22], [2.467, 4.337, 15.421], [7.375, 4.921, 13.79], [0.29, 4.647, 9.825], [8.856, 0.242, 10.43], [1.902, 5.775, 12.23], [10.257, 4.028, 12.282], [3.985, 4.706, 6.133], [6.363, 3.724, 13.364], [2.251, 0.834, 10.891], [5.349, 4.508, 5.207], [6.988, 3.467, 7.041], [5.167, 2.723, 11.199], [2.901, 1.958, 9.972], [10.188, 5.199, 8.446], [9.614, 4.097, 7.407], [3.231, 1.715, 15.336], [8.946, 6.193, 8.73], [3.477, 3.138, 6.371], [1.018, 1.598, 11.589], [4.702, 2.614, 8.453], [2.632, 2.976, 14.563], [7.104, 7.129, 11.988], [4.127, 3.008, 9.901], [4.295, 1.884, 7.068], [5.183, 2.775, 12.812], [2.595, 9.152, 6.023], [4.532, 5.652, 7.383], [8.241, 4.316, 5.075], [0.747, 9.041, 7.942], [1.699, 10.034, 10.162], [0.362, 8.425, 14.619], [8.349, 9.076, 8.491], [9.732, 8.006, 15.723], [8.18, 1.117, 6.036], [0.695, 7.567, 5.664], [9.844, 1.242, 8.046], [0.072, 10.287, 5.843], [0.232, 5.026, 5.194], [9.426, 1.583, 13.045], [2.716, 5.594, 5.608], [6.854, 4.629, 5.889], [5.634, 1.477, 6.256], [7.288, 1.22, 8.447], [5.481, 6.979, 12.068], [9.772, 1.103, 6.394], [7.411, 9.909, 16.178], [5.046, 8.304, 6.836], [3.22, 8.6, 8.565], [7.938, 7.712, 10.715], [7.972, 7.56, 9.046], [6.85, 6.189, 6.399], [1.699, 8.7, 9.229], [0.929, 5.877, 7.622], [10.278, 2.436, 5.596], [4.87, 0.028, 12.565], [7.044, 1.832, 6.951], [3.953, 6.262, 14.087], [2.918, 2.963, 21.559], [5.212, 1.33, 18.135], [1.67, 6.455, 23.145], [5.773, 4.71, 23.569], [1.521, 4.818, 19.764], [2.627, 10.01, 19.442], [0.523, 4.706, 23.572], [1.67, 2.957, 23.145], [4.08, 1.175, 19.902], [8.168, 2.957, 21.56], [6.701, 1.012, 19.51], [9.268, 3.136, 18.1], [9.582, 8.205, 22.041], [6.92, 2.958, 23.146], [1.038, 10.092, 18.022], [2.688, 3.018, 19.466], [0.526, 8.206, 23.566], [4.332, 8.209, 22.041], [5.447, 9.959, 21.756], [3.857, 6.238, 17.665], [2.78, 6.288, 15.677], [3.966, 2.896, 17.937], [0.525, 1.208, 23.568], [8.167, 6.461, 21.559], [9.27, 1.116, 19.811], [10.114, 9.203, 13.4], [5.392, 7.676, 14.217], [2.966, 4.711, 23.517], [7.81, 6.419, 19.428], [0.196, 6.454, 21.756], [1.274, 3.108, 17.964], [4.022, 8.153, 19.772], [1.588, 1.287, 19.721], [7.88, 9.9, 19.517], [8.394, 9.832, 17.529], [0.198, 2.958, 21.755], [2.916, 9.957, 21.558], [3.826, 10.119, 17.786], [9.583, 4.706, 22.042], [9.297, 8.243, 19.828], [1.309, 6.368, 17.599], [10.148, 0.6, 14.641], [10.237, 1.384, 16.333], [8.217, 1.211, 23.517], [1.669, 9.956, 23.142], [0.106, 1.482, 18.231], [4.052, 4.746, 19.904], [1.534, 8.136, 19.537], [9.583, 1.208, 22.042], [5.774, 1.208, 23.571], [6.918, 6.458, 23.144], [7.825, 2.911, 19.423], [2.967, 8.208, 23.516], [2.75, 6.445, 19.41], [2.966, 1.21, 23.51], [6.744, 8.286, 19.385], [8.214, 4.709, 23.514], [4.332, 4.709, 22.042], [9.331, 4.821, 19.972], [8.218, 8.208, 23.517], [8.166, 9.959, 21.56], [0.074, 4.722, 18.378], [5.446, 2.958, 21.757], [2.917, 6.458, 21.559], [5.775, 8.211, 23.568], [6.536, 2.869, 17.856], [0.194, 9.957, 21.756], [9.182, 6.256, 17.889], [4.334, 1.208, 22.04], [6.92, 9.958, 23.146], [5.446, 6.46, 21.754], [6.455, 5.98, 14.673], [6.61, 6.343, 17.684], [6.117, 10.104, 11.698], [5.369, 1.329, 13.45], [8.203, 0.002, 14.905], [4.507, 9.483, 13.787], [5.18, 8.065, 17.79], [8.598, 4.809, 14.806], [6.812, 4.687, 19.71], [0.186, 5.937, 11.375], [3.34, 10.151, 15.576], [8.118, 6.559, 15.989], [1.153, 2.44, 13.974], [5.331, 4.624, 18.14], [3.401, 0.363, 11.96], [7.764, 5.678, 12.369], [3.865, 5.473, 11.972], [8.182, 10.097, 12.255], [0.065, 8.195, 18.025], [4.056, 8.048, 15.878], [6.063, 0.196, 16.65]]}, "notes_on_the_results": {"known_limit": "Where our DFT code holds a lanthanide's 4f shell in the core, it uses pslibrary's PAW files with an added f projector. That projector was set by agreement with VASP, so a repeat in VASP isn't wholly independent. "}, "run_times": ["melt and quench of 2 cells with the learned potential PET-MAD, 64 runs (165 atoms): 2,279 to 7,648 s each on 4 vCPUs (AMD EPYC, Intel Xeon).", "r²SCAN relaxation in our DFT code, 127 runs (165 atoms): 363 to 1,879 s each on 16 vCPUs (AMD EPYC, Intel Xeon).", "HSE06 single point in our DFT code, 4 runs (165 atoms): 775 to 1,304 s each on 16 vCPUs (AMD EPYC, Intel Xeon)."]}